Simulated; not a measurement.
{"material": "amorphous SiO₂/largely crystalline HfO₂ with an oxide layer of 50% La and 50% Nb, at 10.9×10¹⁴ cations/cm²", "family": "thinner and thicker dipole layers between amorphous silica and largely crystalline hafnia", "design": {"dopant": "La", "codopant": "Nb", "share": 50, "cations": 12}, "added_cations_1e14_per_cm2": {"La": 5.44, "Nb": 5.44}, "method": "Learned potentials made this structure. NEP89 quenched the two films, and PET-MAD relaxed them, and then, with every mass set to 25 u, melted the middle of the stack at 5000 K, held it at 3200 K for 4.5 ps, cooled it to 1400 K in 9 ps and then to 100 K, and relaxed it. r²SCAN at 500 eV (PAW, Γ point, dipole correction) then relaxed it for up to 12 steps, towards 0.12 eV/Å. Atoms tagged 0 stayed where the potentials put them, and those tagged 2 moved as one body. The undoped stacks' and crystalline oxides' values were calculated beforehand in the DFT code, with the same PAW files. A threshold shift is the vacuum step of a blank, which is the same stack with a layer of HfO₂, less this stack's. The blank's layer has as many cations as this one. What HSE06 adds to the blank is taken from a blank with eight. No cell was tested for whether bonds still join the silica to the hafnia.", "check_against_measurements": "At this dose the method failed its check. With La, Al and Y, mean shifts from the blank were 0.37 V off, where predicting no shift gives 0.29, though the three came out in the measured order. From the stack with no layer, which wasn't the check's zero, they were 0.20 V off. The measured values were interpolated or scaled from other doses, and the other elements and quantities are unchecked at this one. Measured with La alone, in other stacks: −55 mV for each 10¹⁴/cm² (Suarez-Segovia et al., IEEE Electron Device Letters), and −0.35 V from a cap of unknown dose (Sato et al., VLSI Symposium 2008). No measured shift was compared for Nb.", "limits": "There is no silicon channel, gate metal or fixed charge, and the layer was put at the interface by hand. The potentials have no explicit long-range electrostatics. PET-MAD's energies favour large dipoles more than r²SCAN's do, so it probably exaggerates differences between layers. The slab's free faces can set its gap. The melt's height is fixed by an assumed volume for each oxide, which the added thickness mostly repeats.", "note": "This is one small glass. Its step scatters from glass to glass by 0.6 to 1.2 V, depending on the layer, so only the mean of many is a prediction. A state's shares are as the DFT code divides it among the atoms, and another division would give other shares.", "zero_of_the_shifts": "The blank only adds HfO₂ to HfO₂, which should shift nothing, yet its vacuum step lies 0.41 ± 0.05 V from that of the stack with no layer, for an unknown cause. So the zero of these shifts is unsure by about that much, and those from the blank were mostly more negative than the measured ones.", "threshold_shift_of_all_cells_V": {"mean": -0.447, "standard_error": 0.075, "cells": 128, "mean_from_the_stack_with_no_layer": -0.037}, "r2SCAN": {"vacuum_step_hafnia_less_silica_eV": -0.096, "slab_gap_eV": 3.04, "highest_filled_state_shares": {"Si": 0.0, "O": 0.95, "Hf": 0.05, "Nb": 0.0, "La": 0.0}, "lowest_empty_state_shares": {"Si": 0.02, "O": 0.31, "Hf": 0.03, "Nb": 0.63, "La": 0.02}, "threshold_shift_V": -2.049, "largest_force_left_eV_per_angstrom": 0.087, "dopants": {"La": {"effective_coordination_number": 5.41, "oxygen_bond_angstrom": 2.442, "share_of_its_oxygens_on_Si": 0.32, "share_of_its_oxygens_on_Hf": 0.48}, "Nb": {"effective_coordination_number": 4.94, "oxygen_bond_angstrom": 1.934, "share_of_its_oxygens_on_Si": 0.17, "share_of_its_oxygens_on_Hf": 0.59}}, "Si_O_Si_bridges": 43, "oxygens_on_one_Si": 10, "O_O_bonds": 0}, "structure_from_the_learned_potentials": {"cell_angstrom": [10.5, 10.5, 31.0], "elements": "Si O O Si O O Si O O O O O O O O O O O Si Si O Si O O O O Si Si O O Si O O Si Si O Si O Si Si O O O O Si Si O O O O O O O Si Si O O O Si Si Si O O Si O O O Si O O O Si O Hf Hf O Hf O O O Hf O O Hf O O O O O O Hf Hf Hf O O O O Hf O Hf Hf O O Hf Hf O O Hf O Hf Hf O Hf O Hf O Hf O O O O O Hf O O Hf O O O Hf O O O O O O O O O O O Hf O Hf O O Nb Nb O O Nb O La O O O O O O O Nb O La La O O O O O Nb O O La Nb O La O O O La", "tags": "110110010111001001101111011001000100010100000111100100100011011010001010111222122112212221121211222211121221122221121111221122121121211221221112111111111111111111111111111111111111", "positions_angstrom": [[2.432, 7.348, 10.84], [3.398, 6.609, 9.778], [6.627, 9.704, 5.303], [9.838, 2.893, 11.92], [7.203, 5.65, 12.35], [6.718, 4.893, 7.497], [4.509, 2.993, 8.21], [5.88, 2.909, 9.042], [7.6, 8.615, 7.595], [0.021, 1.536, 12.462], [3.79, 5.578, 16.693], [6.734, 9.602, 10.077], [5.556, 5.339, 5.16], [1.045, 4.351, 5.82], [3.845, 9.768, 9.747], [8.348, 3.036, 8.16], [1.243, 9.675, 5.434], [7.44, 4.445, 10.209], [0.34, 5.552, 11.5], [0.204, 8.68, 6.21], [1.675, 6.407, 11.979], [3.59, 9.956, 11.323], [0.344, 9.454, 12.78], [1.247, 8.052, 10.035], [4.457, 6.346, 7.279], [4.857, 0.247, 11.913], [2.715, 4.933, 15.611], [7.862, 9.688, 6.38], [9.864, 2.401, 6.123], [0.674, 5.074, 9.989], [4.021, 10.445, 8.319], [7.293, 3.114, 5.712], [2.915, 6.08, 5.186], [0.913, 3.452, 9.733], [3.371, 5.82, 8.342], [4.822, 3.277, 6.63], [7.117, 3.914, 8.74], [9.165, 8.766, 9.752], [1.555, 5.878, 6.076], [7.09, 4.1, 11.761], [3.652, 4.265, 8.759], [3.831, 10.454, 5.199], [1.917, 5.953, 7.657], [3.85, 1.557, 8.409], [6.113, 4.17, 6.158], [0.682, 0.181, 11.831], [1.848, 3.792, 16.494], [9.531, 6.493, 11.591], [3.264, 8.413, 11.791], [1.891, 1.73, 6.052], [5.171, 9.845, 7.338], [2.152, 2.991, 10.657], [8.015, 0.734, 6.868], [0.844, 2.901, 6.556], [7.945, 6.865, 11.504], [9.223, 9.119, 5.702], [2.683, 10.059, 7.484], [0.941, 3.118, 8.17], [0.188, 9.095, 9.41], [7.649, 8.543, 9.243], [2.395, 0.167, 5.997], [1.584, 6.048, 15.401], [7.588, 8.198, 12.34], [8.362, 2.306, 6.689], [0.444, 10.492, 10.213], [4.749, 7.971, 5.28], [0.517, 7.113, 5.818], [4.431, 6.442, 5.665], [7.374, 7.081, 9.973], [0.293, 8.938, 7.817], [10.02, 2.824, 10.321], [5.069, 9.499, 5.739], [10.385, 8.887, 20.01], [6.469, 2.004, 21.611], [10.25, 9.06, 17.844], [3.761, 9.093, 24.021], [4.878, 7.345, 24.31], [6.243, 0.342, 25.782], [0.141, 7.272, 22.019], [3.759, 5.599, 24.022], [4.876, 0.344, 24.307], [1.849, 8.403, 17.709], [9.218, 4.074, 17.969], [7.542, 9.088, 25.411], [3.761, 2.096, 24.02], [5.628, 9.637, 19.827], [9.011, 5.591, 24.022], [6.287, 2.088, 23.824], [8.686, 0.338, 25.832], [8.006, 7.349, 22.026], [5.246, 8.728, 15.229], [2.293, 9.092, 25.414], [1.12, 5.318, 21.683], [3.437, 3.846, 25.834], [1.086, 0.259, 16.968], [5.232, 5.336, 20.025], [8.686, 3.836, 25.831], [4.876, 3.847, 24.308], [8.691, 7.34, 25.838], [7.538, 2.087, 25.408], [3.831, 10.292, 20.719], [7.735, 8.388, 19.865], [2.229, 3.52, 21.749], [2.29, 2.094, 25.41], [6.704, 8.831, 18.157], [0.994, 3.844, 25.784], [9.012, 9.088, 24.021], [1.0, 9.253, 21.658], [3.343, 0.232, 18.811], [10.13, 7.34, 24.313], [10.126, 3.839, 24.308], [1.041, 9.083, 23.83], [7.541, 5.589, 25.411], [10.26, 2.448, 20.019], [6.68, 9.088, 21.652], [3.442, 7.346, 25.84], [8.738, 3.724, 20.072], [4.044, 3.643, 18.535], [10.01, 2.149, 15.839], [5.094, 0.15, 22.238], [6.289, 9.086, 23.826], [6.249, 7.34, 25.784], [0.719, 2.044, 21.678], [5.064, 4.011, 22.175], [6.244, 3.843, 25.782], [2.29, 5.595, 25.414], [5.872, 7.001, 17.972], [1.037, 2.088, 23.826], [7.58, 3.739, 21.788], [3.814, 3.876, 20.567], [6.288, 5.59, 23.826], [3.547, 4.27, 14.398], [1.039, 5.588, 23.828], [10.252, 3.903, 22.197], [2.065, 0.621, 21.231], [3.436, 0.346, 25.832], [9.01, 2.087, 24.018], [5.396, 7.366, 22.112], [0.999, 7.339, 25.789], [0.995, 0.344, 25.783], [7.557, 0.372, 21.673], [6.475, 5.665, 21.707], [2.374, 5.414, 20.062], [10.126, 0.338, 24.308], [7.038, 8.542, 16.097], [9.692, 7.192, 18.27], [5.15, 5.277, 18.071], [6.73, 9.922, 12.052], [10.29, 0.323, 22.253], [5.681, 3.608, 12.349], [9.143, 7.197, 20.466], [3.315, 1.356, 16.508], [1.329, 8.136, 14.405], [1.948, 1.845, 14.238], [8.004, 0.518, 12.428], [3.203, 9.228, 15.331], [10.123, 8.808, 15.792], [8.294, 3.165, 12.318], [4.99, 9.668, 17.156], [7.857, 5.704, 20.116], [8.522, 3.188, 16.45], [10.275, 5.503, 20.166], [5.916, 5.036, 14.579], [8.382, 10.278, 15.248], [2.796, 8.666, 21.128], [7.287, 1.757, 16.384], [5.047, 6.993, 14.422], [0.176, 4.228, 12.45], [7.193, 2.469, 19.602], [2.901, 9.899, 17.214], [8.15, 4.368, 15.136], [2.357, 0.395, 11.831], [3.376, 2.678, 12.478], [1.583, 1.939, 15.968], [6.185, 9.899, 13.974], [5.405, 1.771, 18.115], [6.314, 4.212, 17.144], [8.448, 9.937, 17.717], [4.682, 1.961, 20.466], [0.902, 5.659, 18.108]]}, "structure_after_r2SCAN": {"cell_angstrom": [10.5, 10.5, 31.0], "elements": "Si O O Si O O Si O O O O O O O O O O O Si Si O Si O O O O Si Si O O Si O O Si Si O Si O Si Si O O O O Si Si O O O O O O O Si Si O O O Si Si Si O O Si O O O Si O O O Si O Hf Hf O Hf O O O Hf O O Hf O O O O O O Hf Hf Hf O O O O Hf O Hf Hf O O Hf Hf O O Hf O Hf Hf O Hf O Hf O Hf O O O O O Hf O O Hf O O O Hf O O O O O O O O O O O Hf O Hf O O Nb Nb O O Nb O La O O O O O O O Nb O La La O O O O O Nb O O La Nb O La O O O La", "tags": "110110010111001001101111011001000100010100000111100100100011011010001010111222122112212221121211222211121221122221121111221122121121211221221112111111111111111111111111111111111111", "positions_angstrom": [[2.468, 7.372, 10.818], [3.432, 6.634, 9.757], [6.627, 9.704, 5.303], [9.93, 2.899, 11.935], [7.339, 5.68, 12.312], [6.718, 4.893, 7.497], [4.509, 2.993, 8.21], [5.876, 2.917, 9.05], [7.6, 8.615, 7.595], [0.113, 1.554, 12.505], [4.277, 5.452, 16.539], [6.642, 9.503, 10.002], [5.556, 5.339, 5.16], [1.045, 4.351, 5.82], [3.842, 9.775, 9.743], [8.348, 3.036, 8.16], [1.243, 9.675, 5.434], [7.507, 4.442, 10.183], [0.431, 5.546, 11.483], [0.204, 8.68, 6.21], [1.756, 6.416, 11.963], [3.657, 9.96, 11.326], [0.408, 9.49, 12.836], [1.263, 8.06, 10.026], [4.457, 6.346, 7.279], [4.94, 0.22, 11.911], [3.082, 4.903, 15.53], [7.862, 9.688, 6.38], [9.864, 2.401, 6.123], [0.784, 5.054, 9.982], [4.021, 10.445, 8.319], [7.293, 3.114, 5.712], [2.915, 6.08, 5.186], [0.989, 3.428, 9.742], [3.371, 5.82, 8.342], [4.822, 3.277, 6.63], [7.117, 3.914, 8.74], [9.164, 8.857, 9.731], [1.555, 5.878, 6.076], [7.209, 4.123, 11.741], [3.652, 4.265, 8.759], [3.831, 10.454, 5.199], [1.917, 5.953, 7.657], [3.85, 1.557, 8.409], [6.113, 4.17, 6.158], [0.755, 0.194, 11.859], [2.206, 3.802, 16.428], [9.646, 6.508, 11.514], [3.307, 8.416, 11.782], [1.891, 1.73, 6.052], [5.171, 9.845, 7.338], [2.237, 2.945, 10.626], [8.015, 0.734, 6.868], [0.844, 2.901, 6.556], [8.067, 6.894, 11.464], [9.223, 9.119, 5.702], [2.683, 10.059, 7.484], [0.941, 3.118, 8.17], [0.204, 9.122, 9.419], [7.662, 8.523, 9.228], [2.395, 0.167, 5.997], [2.035, 6.107, 15.388], [7.758, 8.263, 12.246], [8.362, 2.306, 6.689], [0.508, 10.498, 10.238], [4.749, 7.971, 5.28], [0.517, 7.113, 5.818], [4.431, 6.442, 5.665], [7.486, 7.042, 9.929], [0.293, 8.938, 7.817], [10.095, 2.822, 10.336], [5.069, 9.499, 5.739], [10.908, 8.809, 19.909], [7.045, 1.859, 21.461], [10.71, 9.064, 17.777], [4.375, 8.967, 23.885], [5.493, 7.218, 24.174], [6.858, 0.215, 25.646], [0.713, 7.158, 21.883], [4.374, 5.472, 23.885], [5.49, 0.217, 24.171], [2.318, 8.388, 17.59], [9.53, 3.97, 17.827], [8.156, 8.961, 25.274], [4.375, 1.969, 23.883], [6.154, 9.546, 19.662], [9.626, 5.464, 23.886], [6.902, 1.961, 23.688], [9.3, 0.211, 25.696], [8.602, 7.266, 21.881], [5.678, 8.838, 15.084], [2.908, 8.965, 25.278], [1.69, 5.213, 21.56], [4.051, 3.719, 25.698], [1.471, 0.257, 16.977], [5.863, 5.19, 19.887], [9.3, 3.71, 25.695], [5.49, 3.72, 24.171], [9.305, 7.213, 25.702], [8.153, 1.96, 25.272], [4.376, 10.183, 20.596], [8.234, 8.221, 19.68], [2.779, 3.392, 21.562], [2.905, 1.967, 25.274], [7.168, 8.738, 18.026], [1.609, 3.718, 25.647], [9.627, 8.961, 23.885], [1.572, 9.143, 21.542], [3.841, 0.178, 18.711], [10.744, 7.213, 24.177], [10.74, 3.712, 24.172], [1.656, 8.956, 23.694], [8.156, 5.462, 25.274], [10.814, 2.329, 19.866], [7.247, 8.96, 21.498], [4.057, 7.22, 25.704], [9.277, 3.578, 19.871], [4.509, 3.587, 18.429], [10.348, 2.096, 15.754], [5.673, 0.023, 22.091], [6.904, 8.959, 23.69], [6.863, 7.213, 25.648], [1.262, 1.928, 21.538], [5.655, 3.9, 22.049], [6.859, 3.716, 25.646], [2.905, 5.468, 25.277], [6.282, 6.927, 17.777], [1.652, 1.961, 23.69], [8.158, 3.592, 21.624], [4.392, 3.76, 20.476], [6.903, 5.463, 23.689], [3.813, 4.274, 14.245], [1.653, 5.461, 23.692], [10.838, 3.793, 22.064], [2.631, 0.51, 21.133], [4.051, 0.219, 25.696], [9.625, 1.96, 23.882], [5.989, 7.226, 21.963], [1.614, 7.212, 25.653], [1.61, 0.217, 25.647], [8.134, 0.228, 21.511], [7.088, 5.531, 21.584], [3.034, 5.413, 20.028], [10.741, 0.212, 24.172], [7.46, 8.534, 15.922], [10.251, 7.15, 18.152], [5.649, 5.178, 17.981], [6.887, 9.991, 11.924], [10.856, 0.205, 22.116], [5.809, 3.628, 12.322], [9.72, 7.082, 20.315], [3.654, 1.349, 16.42], [1.725, 8.145, 14.312], [2.209, 1.825, 14.214], [8.154, 0.632, 11.827], [3.61, 9.275, 15.202], [10.594, 8.793, 15.728], [8.397, 3.199, 12.326], [5.435, 9.671, 17.012], [8.467, 5.576, 19.999], [8.824, 3.186, 16.296], [10.905, 5.435, 19.998], [6.185, 5.108, 14.54], [8.873, 10.266, 15.156], [3.342, 8.547, 20.941], [7.662, 1.685, 16.22], [5.408, 7.107, 14.284], [0.27, 4.242, 12.446], [7.727, 2.308, 19.461], [3.352, 9.939, 17.095], [8.45, 4.354, 14.967], [2.43, 0.387, 11.845], [3.562, 2.675, 12.436], [1.865, 1.942, 15.95], [6.612, 10.093, 13.878], [5.883, 1.684, 17.986], [6.796, 4.114, 17.031], [8.891, 9.874, 17.604], [5.232, 1.855, 20.342], [1.693, 5.911, 18.078]]}, "run_times": ["melt and quench of 2 cells with the learned potential PET-MAD, 64 runs (180 atoms): 2,250 to 5,180 s each on 4 vCPUs (AMD EPYC, Intel Xeon).", "r²SCAN relaxation, 128 runs (180 atoms): 137 to 967 s each on 16 vCPUs (AMD EPYC, Intel Xeon).", "HSE06 single point, 4 runs (180 atoms): 591 to 1,078 s each on 16 vCPUs (AMD EPYC, Intel Xeon)."]}